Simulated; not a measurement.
{"formula": "Au5Bi", "space_group": "Cmmm", "property": "relaxed structure and formation energy", "method": {"name": "r²SCAN", "program": "dft", "known_error": "On alloys and other crystals with few anions or none in our tests, it missed measured formation enthalpies by 0.05 eV per atom and volumes by 1.5% on average. Its competing phases and elements may have used any of our builds. Put on one zero, their energies agreed within 0.13 meV per atom in nine of ten, but about one magnetic run in fifty ended in another state."}, "notes": ["The values with spin–orbit coupling rest on a further run, with no atom moved. All the others leave it out. In our tests on four compounds of Pb, formation energies lay 0.12 eV per atom below measured enthalpies on average without the coupling, and 0.03 below with it.", "The hull is built from a list of measured and predicted phases of these elements, in the same method. Most of those were relaxed by a learned potential and then loosely by DFT, which in a few left the potential's cell as it was.", "In our tests the cohesive energies of 22 transition metals missed by 0.4 eV per atom on average, and a compound carries its elements' errors in proportion.", "Without spin–orbit coupling, which lowers free atoms of Tl, Pb, Bi and Po, the cohesive energy is too high.", "The states at the Fermi level are averaged over about 0.1 eV.", "A label such as Au1 counts that element's sites, in the structure's order.", "The formation energy is relative to fcc Au and rhombohedral Bi.", "Our list of phases has no other structure of this formula, so none was compared."], "structure": {"cell": {"a": 4.464, "b": 12.425, "c": 4.212}, "sites": [["Au", "2a", 0, 0, 0], ["Au", "4i", 0, 0.324, 0], ["Au", "4j", 0, 0.1692, 0.5], ["Bi", "2c", 0.5, 0, 0.5]], "relaxed_in": "r²SCAN", "before_relaxation": {"source": "a calculated one from the Alexandria database", "space_group": "Cmmm", "cell": {"a": 4.565, "b": 11.941, "c": 4.413}, "sites": [["Au", "2a", 0, 0, 0], ["Au", "4i", 0, 0.3244, 0], ["Au", "4j", 0, 0.1689, 0.5], ["Bi", "2c", 0.5, 0, 0.5]]}}, "values": {"formation_energy_eV_per_atom": 0.085, "energy_above_hull_meV_per_atom": 89, "cohesive_energy_eV_per_atom": 3.15, "band_gap_eV": 0.0, "states_at_fermi_level_per_eV_per_atom": 0.33, "unenhanced_sommerfeld_coefficient_mJ_per_K2_per_mol_of_atoms": 0.77, "density_g_per_cm3": 16.97, "volume_Å3_per_atom": 19.47, "magnetic_order": "none", "formation_energy_with_spin_orbit_eV_per_atom": 0.136, "band_gap_with_spin_orbit_eV": 0.0, "states_at_fermi_level_with_spin_orbit_per_eV_per_atom": 0.35, "dimensions_of_bonding": 3, "is_polar": false, "nearest_neighbours_Å": {"Au–Au": 2.85, "Au–Bi": 3.04}, "neighbours": {"Au1": "8 Au (4 at 2.98 and 4 at 3.12 Å) and 4 Bi at 3.07 Å [cuboctahedron]", "Au2": "10 Au at 2.85 to 3.12 Å and 2 Bi at 3.04 Å [cuboctahedron]", "Au3": "10 Au at 2.85 to 3.07 Å and 2 Bi at 3.07 Å [cuboctahedron]", "Bi": "12 Au (4 at 3.04 and 8 at 3.07 Å) [cuboctahedron]"}, "lowest_mixture_of_other_formulas": [{"formula": "Au", "share_of_atoms": 0.667}, {"formula": "AuBi", "space_group": "P6_3/mmc", "share_of_atoms": 0.333, "formation_energy_eV_per_atom": -0.012, "structure_is_from": "Alexandria"}], "energy_above_that_mixture_meV_per_atom": 89}, "notes_on_the_results": {"notes": ["DFT reaches this structure both by itself and after a learned potential has taken the relaxation's first steps. No distortion of lower symmetry was looked for, except any that an order of spins or orbitals brings, so the crystal may be unstable against one.", "No lower state came from starting with parallel spins."]}, "run_times": {"relaxation_and_ground_state": ["The learned potential PET-MAD, first guess at the structure, which DFT may not use (6 atoms): 15 s on 4 vCPUs (AMD EPYC).", "r²SCAN single point, 14 runs: from 7 s (6 atoms, 270 k-points, light settings) to 26 s (12 atoms, 144 k-points, spin-polarised, light settings) on 4 vCPUs (AMD EPYC), summing to 2.9 min.", "r²SCAN single point, 2 runs (12 atoms, 144 k-points, spin-polarised, light settings): 9 to 13 s each on 16 vCPUs (AMD EPYC).", "r²SCAN relaxation, 4 runs (6 atoms): from 10 s (120 k-points, 4 steps) to 32 s (336 k-points, 11 steps) on 4 vCPUs (AMD EPYC), summing to 74 s.", "r²SCAN relaxation (6 atoms, 768 k-points, 7 steps): 20 s on 16 vCPUs (AMD EPYC).", "r²SCAN single point with band energies (6 atoms, 400 k-points, bands at 304 k-points): 8 s on 16 vCPUs (AMD EPYC).", "r²SCAN single point with density of states (6 atoms, 192 k-points, 1,536-point k-mesh for the density of states): 12 s on 4 vCPUs (AMD EPYC).", "r²SCAN+SOC single point with density of states (6 atoms, 192 k-points, 1,536-point k-mesh for the density of states): 21 s on 16 vCPUs (AMD EPYC).", "Together these used 37 vCPU-minutes."]}}